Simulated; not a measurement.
{"formula": "Ba2La3Ti3NbO15", "space_group": "P3c1", "property": "spin–orbit splittings at the band edges", "method": {"name": "r²SCAN with spin–orbit coupling", "program": "dft", "known_error": "In our tests on 11 semiconductors with no atom heavier than tellurium, r²SCAN's split-off energies were typically 5% under the measured ones (in Carrier and Wei, arXiv:cond-mat/0403409), while its gaps are usually too narrow, and its spin splittings have had only one test against measurement (Sakano et al., arXiv:1205.3005)."}, "notes": ["The bands, and so the gap, were made self-consistent with spin–orbit coupling, with no atom moved.", "The remaining notes are on the crystal's structure and ground state.", "In a wide-gap oxide of Ti, V, Nb, Ta, Mo or W, the gap in r²SCAN is typically 0 to 15% below the measured edge of absorption, by our tests."], "structure": {"cell": {"a": 5.628, "c": 23.19}, "sites": [["Ba", "2a", 0, 0, 0], ["Ba", "2b", "1/3", "2/3", 0.0714], ["La", "2a", 0, 0, 0.1735], ["La", "2b", "1/3", "2/3", 0.3859], ["La", "2c", "2/3", "1/3", 0.2812], ["Ti", "2a", 0, 0, 0.3307], ["Ti", "2b", "1/3", "2/3", 0.2314], ["Ti", "2c", "2/3", "1/3", 0.1293], ["Nb", "2c", "2/3", "1/3", 0.4361], ["O", "6d", 0.0062, 0.4677, 0.4715], ["O", "6d", 0.1099, 0.3337, 0.2848], ["O", "6d", 0.3329, 0.1373, 0.0954], ["O", "6d", 0.3377, 0.1116, 0.8752], ["O", "6d", 0.4497, 0.0015, 0.6922]], "relaxed_in": "r²SCAN", "starting_structure": "a calculated one from the Materials Project"}, "values": {"r²SCAN_gap_without_the_coupling_eV": 3.27, "r²SCAN_gap_with_the_coupling_eV": 3.26, "valence_top_at": "Γ", "conduction_bottom_at": "Γ", "valence_spin_splitting_meV": 0, "conduction_spin_splitting_meV": 0, "conduction_spin_splitting_coefficient_α_eV_Å": "under 0.05"}, "ground_state": {"method": "r²SCAN", "program": "dft", "energy_above_hull_meV_per_atom": 7, "magnetic_order": "none"}, "notes_on_the_results": {"notes": ["Without the coupling, neither edge is a threefold level that lies clear of the other bands, so no split-off energy is given.", "Spins at the valence edge: the band's two branches lie within 1 meV of each other. At Γ the level is fourfold, or nearly, so no one linear coefficient describes it.", "Spins at the conduction edge: the band's two branches lie within 1 meV of each other. Near Γ they have no splitting that is linear in k, or one with a coefficient under 0.05 eV Å. The fit gives about 0.012, which is too small to be resolved here."]}, "run_times": {"this_property": ["r²SCAN+SOC single point with band energies (48 atoms, 16 k-points, with a search for the band edges over many further k-points): 3.8 min on 16 vCPUs (AMD EPYC)."]}}